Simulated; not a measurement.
{"material": "amorphous SiO₂/largely crystalline HfO₂ with an oxide layer of 75% P and 25% Nd", "family": "dipole layers between amorphous silica and largely crystalline hafnia", "design": {"dopant": "P", "codopant": "Nd", "share": 25}, "added_cations_1e14_per_cm2": {"Nd": 1.81, "P": 5.44}, "method": "Learned potentials made this structure. NEP89 quenched the two films, and PET-MAD relaxed them, and then, with every mass set to 25 u, melted the middle of the stack at 5000 K, held it at 3200 K for 4.5 ps, cooled it to 1400 K in 9 ps and then to 100 K, and relaxed it. r²SCAN in our DFT code at 500 eV (PAW, Γ point, dipole correction) then relaxed it for up to 12 steps, towards 0.12 eV/Å. Atoms tagged 0 stayed where the potentials put them, and those tagged 2 moved as one body. The undoped stacks' and crystalline oxides' values were calculated beforehand in our DFT code, with the same PAW files. A threshold shift is the vacuum step of a blank, which is the same stack with a layer of HfO₂, less this stack's. The learned potential is poor for open 4f shells, so it melted La in place of Nd, and only the DFT relaxation tells the two apart. There Nd is trivalent, with its 4f electrons held in the core, so their levels are left out of the gap. In trials with P alone, no chain of bonds joined the silica to the hafnia in 3 of 16 cells. The shift of such a cell is that of two separate faces with the oxide between them, and not of a bonded gate stack.", "check_against_measurements": "This method missed its check: for six elements, differences between mean shifts were 0.32 V off, where 0.25 was allowed and predicting no change gives 0.44. That supports a large change's direction, and not its size. The other quantities are unchecked. No measured shift was compared for Nd. No measured shift was compared for P.", "limits": "There is no silicon channel, gate metal or fixed charge, and the layer was put at the interface by hand. The potentials have no explicit long-range electrostatics. PET-MAD's energies favour large dipoles more than r²SCAN's do, so it probably exaggerates differences between layers. The slab's free faces can set its gap. The melt's height is fixed by an assumed volume for each oxide, which the added thickness mostly repeats.", "note": "This is one small glass. Its step scatters from glass to glass by 0.6 to 1.2 V, depending on the layer, so only the mean of many is a prediction. A state's shares are as our DFT code divides it among the atoms, and another division would give other shares.", "caution": "Some of these results are doubtful; see the notes after them.", "zero_of_the_shifts": "The blank only adds HfO₂ to HfO₂, which should shift nothing, yet its vacuum step lies 0.26 ± 0.05 V from that of the stack with no layer, for an unknown cause. So the zero of these shifts is unsure by about that much, and those from the blank were mostly more negative than the measured ones.", "threshold_shift_of_all_cells_V": {"mean": -0.706, "standard_error": 0.099, "cells": 126, "mean_from_the_stack_with_no_layer": -0.432}, "r2SCAN": {"vacuum_step_hafnia_less_silica_eV": -0.362, "slab_gap_eV": 4.18, "highest_filled_state_shares": {"Si": 0.0, "O": 0.95, "Hf": 0.05, "P": 0.0, "Nd": 0.0}, "lowest_empty_state_shares": {"Si": 0.0, "O": 0.39, "Hf": 0.5, "P": 0.01, "Nd": 0.1}, "threshold_shift_V": -1.165, "largest_force_left_eV_per_angstrom": 0.849, "dopants": {"Nd": {"effective_coordination_number": 5.4, "oxygen_bond_angstrom": 2.43, "share_of_its_oxygens_on_Si": 0.17, "share_of_its_oxygens_on_Hf": 0.75}, "P": {"effective_coordination_number": 3.83, "oxygen_bond_angstrom": 1.539, "share_of_its_oxygens_on_Si": 0.0, "share_of_its_oxygens_on_Hf": 0.77}}, "Si_O_Si_bridges": 47, "oxygens_on_one_Si": 2, "O_O_bonds": 0}, "structure_from_the_learned_potentials": {"cell_angstrom": [10.5, 10.5, 30.0], "elements": "Si Si O O Si O Si O Si Si O O O O O O Si O O Si O O Si O O O O O Si O O O O Si O O Si Si O O Si O Si Si O O Si Si O O O O O O Si O O O O O O O Si O O Si O Si Si O O Si O O O Hf Hf O Hf Hf O Hf Hf O O O O O O Hf O O O O O O O O O Hf Hf O O O Hf Hf O O O Hf O O O O Hf O Hf O O Hf Hf O Hf Hf Hf Hf O O O O O Hf O Hf O O O O O Hf O O O Hf O O O O P P O O Nd O O O O O O P O Nd O P P O O O O P", "tags": "10101111000111100010000110110000000110011110001110101001110001100001000111221222111212212211122122212112111212222121112212112121112222112121112211111111111111111111111111", "positions_angstrom": [[9.85, 3.465, 11.974], [3.743, 7.962, 6.107], [9.475, 7.685, 12.679], [6.683, 7.696, 8.002], [9.05, 6.363, 11.835], [1.204, 7.776, 9.453], [6.322, 9.516, 11.921], [2.719, 5.621, 9.19], [7.82, 4.75, 7.16], [2.595, 2.684, 7.436], [5.491, 1.182, 6.273], [2.936, 1.218, 12.806], [10.254, 3.291, 10.361], [5.512, 0.21, 12.756], [6.054, 9.79, 10.333], [7.615, 5.301, 8.678], [2.109, 6.927, 8.416], [10.08, 1.79, 8.273], [5.999, 6.766, 10.362], [6.416, 6.373, 8.886], [4.412, 10.348, 8.235], [3.906, 3.559, 7.756], [4.159, 0.345, 6.699], [6.78, 8.678, 17.031], [5.824, 8.077, 12.476], [9.396, 4.462, 6.997], [2.76, 3.586, 11.835], [4.332, 1.134, 10.565], [6.806, 7.455, 6.39], [1.114, 6.364, 7.284], [6.284, 1.548, 8.77], [2.072, 2.208, 8.873], [2.573, 7.153, 5.255], [4.028, 4.717, 8.877], [5.128, 5.672, 8.224], [8.478, 2.819, 12.456], [10.092, 8.039, 9.545], [6.64, 1.864, 7.204], [7.368, 5.939, 6.135], [0.568, 2.802, 12.883], [1.841, 2.216, 12.092], [9.288, 6.807, 10.268], [9.43, 9.237, 12.175], [9.496, 8.738, 6.462], [3.752, 9.564, 5.807], [1.523, 3.654, 6.763], [4.425, 1.274, 12.169], [0.579, 2.126, 9.553], [4.67, 4.09, 10.216], [0.493, 5.216, 5.067], [7.515, 6.01, 12.263], [6.892, 3.44, 6.927], [9.924, 5.08, 12.212], [9.544, 8.254, 8.023], [1.056, 6.641, 5.692], [9.895, 9.288, 10.6], [1.173, 1.326, 10.881], [7.884, 9.784, 12.231], [3.296, 7.754, 7.671], [2.926, 1.389, 6.546], [8.011, 1.134, 6.807], [10.29, 10.045, 13.268], [4.324, 4.042, 11.785], [10.473, 7.84, 5.51], [5.292, 7.533, 5.774], [9.605, 1.288, 6.779], [10.063, 10.273, 6.397], [5.297, 0.443, 9.451], [0.107, 3.94, 6.059], [7.954, 8.522, 5.92], [10.096, 2.412, 5.67], [6.024, 6.542, 11.95], [0.467, 2.278, 21.254], [5.99, 9.306, 21.188], [1.898, 4.067, 23.116], [8.618, 0.566, 24.498], [6.968, 2.233, 19.656], [4.616, 7.571, 22.922], [3.371, 0.568, 24.507], [6.032, 2.317, 23.397], [4.065, 7.508, 15.319], [10.253, 10.295, 15.226], [1.781, 2.186, 19.216], [9.869, 4.07, 22.912], [1.344, 4.035, 19.856], [9.868, 0.568, 22.916], [4.667, 2.321, 24.874], [5.268, 0.902, 16.31], [4.617, 0.571, 22.92], [0.785, 5.818, 23.398], [0.33, 2.388, 17.581], [1.354, 9.967, 16.153], [8.804, 2.779, 20.108], [9.866, 7.569, 22.912], [1.897, 7.57, 23.117], [6.827, 4.581, 19.309], [9.915, 2.32, 24.872], [7.475, 9.319, 24.921], [7.474, 5.814, 24.926], [6.765, 9.286, 19.133], [6.032, 9.318, 23.4], [0.586, 5.986, 21.257], [5.915, 2.103, 21.221], [2.224, 2.318, 24.933], [9.888, 7.547, 20.707], [9.831, 0.641, 20.732], [4.678, 8.896, 19.012], [2.226, 9.318, 24.932], [0.033, 9.328, 21.283], [3.37, 7.568, 24.509], [7.147, 0.568, 23.106], [4.617, 4.075, 22.922], [1.897, 0.568, 23.119], [3.225, 9.271, 21.07], [0.784, 2.317, 23.401], [5.506, 0.728, 18.92], [6.547, 4.569, 16.876], [2.828, 6.943, 17.468], [9.916, 9.314, 24.872], [8.621, 7.564, 24.498], [10.043, 4.188, 20.757], [7.474, 2.315, 24.921], [4.411, 0.338, 20.893], [4.49, 7.716, 20.73], [0.783, 9.317, 23.4], [9.285, 6.993, 17.668], [7.147, 4.068, 23.107], [3.258, 6.335, 20.161], [5.785, 5.812, 21.307], [3.372, 1.596, 17.847], [7.144, 7.566, 23.114], [3.37, 4.068, 24.508], [9.916, 5.815, 24.869], [8.62, 4.065, 24.497], [0.778, 7.775, 19.092], [0.764, 0.47, 19.294], [4.667, 5.818, 24.884], [7.903, 0.375, 20.129], [2.224, 5.818, 24.928], [1.694, 5.934, 19.14], [6.523, 3.799, 15.145], [9.92, 5.63, 19.013], [4.669, 9.32, 24.878], [6.03, 5.815, 23.405], [7.876, 0.209, 17.677], [8.599, 3.41, 16.922], [4.686, 5.424, 16.706], [2.443, 5.511, 15.376], [4.895, 1.493, 17.611], [7.813, 9.681, 16.555], [0.29, 3.993, 15.613], [7.866, 10.308, 15.155], [2.349, 9.303, 18.086], [4.891, 5.446, 12.411], [8.634, 8.243, 19.223], [9.736, 1.773, 15.407], [1.751, 4.602, 17.523], [7.795, 6.079, 16.919], [9.24, 8.9, 16.482], [6.872, 5.824, 20.226], [5.684, 2.833, 17.918], [7.181, 2.019, 14.111], [3.152, 1.732, 20.485], [9.935, 2.871, 16.492], [1.187, 5.137, 16.227], [6.411, 7.094, 19.463], [5.096, 2.754, 12.509], [0.294, 6.362, 16.376], [8.271, 5.925, 20.909], [3.638, 6.448, 16.226]]}, "structure_after_r2SCAN": {"cell_angstrom": [10.5, 10.5, 30.0], "elements": "Si Si O O Si O Si O Si Si O O O O O O Si O O Si O O Si O O O O O Si O O O O Si O O Si Si O O Si O Si Si O O Si Si O O O O O O Si O O O O O O O Si O O Si O Si Si O O Si O O O Hf Hf O Hf Hf O Hf Hf O O O O O O Hf O O O O O O O O O Hf Hf O O O Hf Hf O O O Hf O O O O Hf O Hf O O Hf Hf O Hf Hf Hf Hf O O O O O Hf O Hf O O O O O Hf O O O Hf O O O O P P O O Nd O O O O O O P O Nd O P P O O O O P", "tags": "10101111000111100010000110110000000110011110001110101001110001100001000111221222111212212211122122212112111212222121112212112121112222112121112211111111111111111111111111", "positions_angstrom": [[9.883, 3.612, 11.912], [3.743, 7.962, 6.107], [9.65, 7.843, 12.632], [6.683, 7.696, 8.002], [9.164, 6.495, 11.857], [1.22, 7.806, 9.439], [6.273, 9.514, 11.94], [2.719, 5.62, 9.19], [7.82, 4.75, 7.16], [2.595, 2.684, 7.436], [5.491, 1.182, 6.273], [2.938, 1.264, 12.794], [10.377, 3.379, 10.343], [5.443, 0.162, 12.743], [6.008, 9.775, 10.334], [7.615, 5.301, 8.678], [2.109, 6.927, 8.416], [10.08, 1.79, 8.273], [6.057, 6.754, 10.371], [6.416, 6.373, 8.886], [4.412, 10.348, 8.235], [3.906, 3.559, 7.756], [4.159, 0.345, 6.699], [6.638, 10.295, 16.421], [5.786, 8.056, 12.497], [9.396, 4.462, 6.997], [2.673, 3.635, 11.833], [4.362, 1.209, 10.584], [6.806, 7.455, 6.39], [1.114, 6.364, 7.284], [6.284, 1.548, 8.77], [2.072, 2.208, 8.873], [2.573, 7.153, 5.255], [4.028, 4.717, 8.877], [5.128, 5.672, 8.224], [8.425, 3.148, 12.289], [10.11, 8.087, 9.535], [6.64, 1.864, 7.204], [7.368, 5.939, 6.135], [0.495, 2.693, 12.89], [1.84, 2.204, 12.057], [9.325, 6.856, 10.267], [9.446, 9.39, 12.093], [9.496, 8.738, 6.462], [3.752, 9.564, 5.807], [1.523, 3.654, 6.763], [4.453, 1.281, 12.205], [0.588, 2.135, 9.536], [4.631, 4.04, 10.198], [0.493, 5.216, 5.067], [7.619, 6.103, 12.266], [6.892, 3.44, 6.927], [10.081, 5.206, 12.204], [9.544, 8.254, 8.023], [1.056, 6.641, 5.692], [9.878, 9.384, 10.498], [1.164, 1.325, 10.857], [7.845, 9.676, 12.178], [3.296, 7.754, 7.671], [2.926, 1.389, 6.546], [8.011, 1.134, 6.807], [10.224, 10.499, 12.97], [4.247, 4.077, 11.747], [10.473, 7.84, 5.51], [5.292, 7.533, 5.774], [9.605, 1.288, 6.779], [10.063, 10.273, 6.397], [5.287, 0.452, 9.47], [0.107, 3.94, 6.059], [7.954, 8.522, 5.92], [10.096, 2.412, 5.67], [6.081, 6.559, 11.962], [0.337, 4.114, 20.682], [5.815, 11.188, 20.57], [1.725, 5.937, 22.536], [8.444, 2.436, 23.917], [6.831, 4.097, 19.102], [4.443, 9.442, 22.342], [3.198, 2.438, 23.927], [5.858, 4.188, 22.817], [3.628, 9.202, 14.584], [10.189, 11.795, 14.516], [1.718, 4.067, 18.543], [9.695, 5.94, 22.331], [1.337, 5.865, 19.389], [9.694, 2.439, 22.335], [4.494, 4.191, 24.293], [5.262, 2.786, 15.724], [4.443, 2.442, 22.339], [0.611, 7.688, 22.817], [-0.078, 4.191, 17.298], [1.132, 11.612, 15.675], [8.622, 4.618, 19.658], [9.692, 9.439, 22.332], [1.724, 9.44, 22.537], [6.624, 6.425, 18.776], [9.742, 4.191, 24.291], [7.302, 11.189, 24.341], [7.301, 7.684, 24.346], [6.61, 11.107, 18.494], [5.858, 11.188, 22.819], [0.39, 7.839, 20.685], [5.77, 3.941, 20.643], [2.051, 4.188, 24.352], [9.678, 9.393, 20.172], [9.716, 2.511, 20.112], [4.484, 10.751, 18.392], [2.052, 11.189, 24.352], [-0.135, 11.178, 20.676], [3.196, 9.438, 23.929], [6.973, 2.438, 22.526], [4.444, 5.946, 22.342], [1.723, 2.438, 22.539], [3.049, 11.164, 20.446], [0.611, 4.188, 22.821], [5.394, 2.566, 18.302], [6.294, 6.398, 16.292], [2.551, 8.656, 16.837], [9.743, 11.184, 24.292], [8.447, 9.434, 23.918], [9.95, 5.991, 20.206], [7.3, 4.186, 24.34], [4.247, 2.225, 20.304], [4.328, 9.584, 20.147], [0.61, 11.187, 22.82], [9.148, 8.684, 17.151], [6.974, 5.938, 22.527], [2.992, 8.339, 19.521], [5.559, 7.694, 20.724], [3.25, 3.389, 17.151], [6.97, 9.436, 22.533], [3.196, 5.938, 23.928], [9.742, 7.685, 24.288], [8.446, 5.935, 23.916], [0.504, 9.503, 18.456], [0.757, 2.304, 18.754], [4.493, 7.689, 24.303], [7.788, 2.22, 19.448], [2.05, 7.689, 24.348], [1.508, 7.694, 18.512], [6.262, 5.578, 14.61], [9.774, 7.263, 18.479], [4.495, 11.191, 24.298], [5.856, 7.686, 22.824], [7.73, 1.828, 17.003], [8.238, 4.998, 16.284], [4.481, 7.287, 16.08], [2.221, 7.056, 14.835], [4.776, 3.322, 17.033], [7.726, 11.229, 15.94], [0.097, 5.488, 15.145], [7.78, 11.791, 14.522], [2.133, 11.066, 17.717], [4.885, 5.465, 12.31], [8.43, 9.992, 18.655], [9.505, 3.273, 15.083], [1.684, 6.095, 17.015], [7.689, 7.768, 16.357], [9.16, 10.495, 15.93], [6.666, 7.691, 19.656], [5.472, 4.7, 17.352], [6.994, 3.54, 14.085], [3.102, 3.689, 19.82], [9.636, 4.452, 16.055], [1.033, 6.616, 15.732], [6.166, 8.927, 18.855], [5.05, 2.836, 12.532], [0.155, 7.828, 15.993], [8.044, 7.832, 20.34], [3.334, 8.181, 15.575]]}, "notes_on_the_results": {"known_limit": "Where our DFT code holds a lanthanide's 4f shell in the core, it uses pslibrary's PAW files with an added f projector. That projector was set by agreement with VASP, so a repeat in VASP isn't wholly independent. "}, "run_times": ["melt and quench of 2 cells with the learned potential PET-MAD, 64 runs (170 atoms): 2,519 to 5,143 s each on 4 vCPUs (AMD EPYC, Intel Xeon).", "r²SCAN relaxation in our DFT code, 127 runs (170 atoms): 147 to 1,183 s each on 16 vCPUs (AMD EPYC, Intel Xeon).", "HSE06 single point in our DFT code, 4 runs (170 atoms): 701 to 963 s each on 16 vCPUs (Intel Xeon).", "r²SCAN relaxation in our DFT code (170 atoms): 905 s on 16 vCPUs (Intel Xeon)."]}